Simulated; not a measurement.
{"formula": "NiVO(PO4)2", "space_group": "Pnma", "property": "band gap", "method": {"name": "HSE06, without phonons or spin–orbit coupling", "program": "dft", "known_error": "In our tests on 44 magnetic insulators of 3d metals, HSE06 missed the measured gap, mostly an edge of absorption, by 0.7 eV on average, and was usually too wide."}, "notes": ["HSE06 can hold up moments and open a false gap in a compound that is really a metal, as many with one d electron or a mixed valence are.", "Coordinates of k are in the reciprocal axes of the conventional cell.", "The remaining notes are on the crystal's structure and ground state.", "r²SCAN+U can choose the wrong magnetic order, or give one to a crystal that really has none."], "caution": "The crystal's structure or ground state is in some doubt; see the notes after the results.", "values": {"band_gap_eV": 1.34, "gap_type": "direct", "valence_top_at": "zone-boundary point k = (0.5, 0, 0.5)", "conduction_bottom_at": "zone-boundary point k = (0.5, 0, 0.5)", "least_direct_gap_eV": 1.34, "sizes_of_the_largest_moments_within_atomic_spheres_μB": {"Ni": 1.75, "O": 0.43}}, "structure": {"cell": {"a": 13.821, "b": 6.193, "c": 7.717}, "sites": [["Ni", "4a", 0, 0, 0], ["V", "4c", 0.1163, 0.25, 0.3419], ["P", "4c", 0.3104, 0.25, 0.4019], ["P", "4c", 0.4397, 0.25, 0.851], ["O", "4c", 0.0196, 0.25, 0.5129], ["O", "4c", 0.0519, 0.25, 0.1628], ["O", "4c", 0.2387, 0.25, 0.5563], ["O", "4c", 0.2381, 0.25, 0.2442], ["O", "4c", 0.4805, 0.25, 0.667], ["O", "8d", 0.1243, 0.5493, 0.375], ["O", "8d", 0.1301, 0.5451, 0.9001]], "relaxed_in": "r²SCAN+U (U = 2.4 eV on Ni and 1 eV on V)", "starting_structure": "a calculated one from the Materials Project"}, "ground_state": {"method": "r²SCAN+U", "program": "dft", "energy_above_hull_meV_per_atom": 120, "band_gap_eV": 0.32, "magnetic_order": "antiferromagnetic", "kind_of_order_is_decided_in_this_method": false}, "notes_on_the_results": {"notes": ["The remaining notes are on the crystal's structure and ground state.", "The magnetic order is undecided, since the lowest states are too close to rank with confidence."]}, "run_times": {"this_property": ["HSE06 single point with band energies (52 atoms, 18 k-points, bands at 7 k-points, spin-polarised): 4.8 min on 32 vCPUs (Intel Xeon)."]}}